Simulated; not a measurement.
{"formula": "U2N3", "space_group": "P-3m1", "property": "magnetic ground state among collinear orders", "method": {"name": "r²SCAN", "program": "dft", "known_error": "On compounds of Ce, Yb and the actinides in our tests, it told rightly whether a magnet has a net moment or is an antiferromagnet in 29 of 41, and gave moments to 30 of 43 that have no magnetic order."}, "notes": ["The moments are spins alone, and a site's is that within a sphere whose radius is about 0.4 of its atom's shortest bond.", "A label such as N1 counts that element's sites, in the structure's order.", "The values with spin–orbit coupling rest on a further run, with no atom moved and the spins started along c. All the others leave it out.", "The polarisation is averaged over about 0.1 eV.", "A real form can lie above another if it is made at high pressure or temperature. DFT can also misrank two forms, as r²SCAN puts rutile above anatase, and hcp Co above bcc.", "A partly filled 5f shell has several states in r²SCAN, and a calculation can end in one that is up to 0.1 eV per atom above the lowest, with another gap and another ranking of the magnetic orders. In our tests, r²SCAN's volumes for metals with moments on uranium ran from 4% too small to 7% too large. In our tests against measurement, r²SCAN bound U₂N₃ too strongly, by 0.12 to 0.15 eV per atom, though it had UN's formation energy right.", "The moments on uranium are the spins alone, without the orbital moment, which opposes the spin and is usually as large or larger. The real moments on uranium, and their order, may be quite different, and in many such metals they vanish.", "The fillings of the 5f orbitals in these states weren't compared, so some of the difference between them may not be a coupling of the spins.", "r²SCAN can give a metal moments that are too large, or that the real one lacks, and can choose the wrong order."], "caution": "Some of these results are doubtful; see the notes after them.", "structure": {"cell": {"a": 3.713, "c": 5.747}, "sites": [["U", "2d", "1/3", "2/3", 0.2415], ["N", "1a", 0, 0, 0], ["N", "2d", "1/3", "2/3", 0.6478]], "relaxed_in": "r²SCAN", "starting_structure": "a calculated one from the Materials Project"}, "values": {"magnetic_order": "ferromagnetic", "kind_of_order_is_decided_in_this_method": true, "net_moment_μB_per_formula_unit": 3.0, "magnetisation_T": 0.51, "site_moments_μB": {"U": 1.25, "N1": -0.17, "N2": -0.12}, "spin_polarisation_at_fermi_level_percent": 100, "whole_band_gap_of_the_insulating_spin_eV": 1.97, "with_spin_orbit": {"sizes_of_spin_moments_μB": {"U": 1.12, "N": 0.12}, "net_spin_moment_μB_per_formula_unit": 2.74}, "without_it_on_the_same_k_points": {"sizes_of_spin_moments_μB": {"U": 1.25, "N": 0.14}, "net_spin_moment_μB_per_formula_unit": 3.0}, "list_of_orders": [{"order": "parallel spins", "energy_meV_per_magnetic_atom": 0}, {"order": "spins opposed in 1/6 of the U–U pairs at 3.51 Å, 1/3 at 3.66 Å and half at 5.11 Å", "energy_meV_per_magnetic_atom": 82}, {"order": "spins opposed in none of the U–U pairs at 3.51 Å, all at 3.66 Å and none at 5.11 Å", "energy_meV_per_magnetic_atom": 105}, {"order": "spins opposed in 1/3 of the U–U pairs at 3.51 Å, 1/3 at 3.66 Å and all at 5.11 Å", "energy_meV_per_magnetic_atom": 121}]}, "ground_state": {"method": "r²SCAN", "program": "dft", "energy_above_hull_meV_per_atom": 27}, "notes_on_the_results": {"notes": ["By their coarse meshes of k-points, the list's energies can be several meV off.", "The crystal lies 27 meV per atom above another structure of this formula, a measured one (COD 4124681) in space group Ia-3.", "The pairs that N bridges at over 140° are U–N–U at 5.11 Å (180°).", "This is the lowest state found from ten collinear starts. The list's distances and energies, per U, are from rougher runs with fewer k-points, on the structure relaxed from parallel spins. With the two compared states relaxed and with the full k-points, the best other state of short period lies 102 meV per U higher. An order that turns over less often, as with two layers up and two down, lies closer to parallel spins, at +82 meV per U in the rougher runs, but isn't counted as the best other state. The list leaves out further states, from +122 up.", "It is a half-metal, with its gap in the minority spin. DFT can miss strong correlation in the 5f bands of uranium, so the real states at the Fermi level may be quite different."]}}